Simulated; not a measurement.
{"formula": "K2Cu3FeF12", "space_group": "P-1", "property": "magnetic ground state among collinear orders", "method": {"name": "r²SCAN+U (U = 2.5 eV on Fe)", "program": "dft", "known_error": "On oxides and halides with a U in our tests, it told rightly whether a magnet has a net moment or is an antiferromagnet in 158 of 184, missed measured ordered moments by 0.3 μB on average, and gave an order to 10 of 11 that really have none. Its competing phases and elements may have used any of our builds. Put on one zero, their energies agreed within 0.13 meV per atom in nine of ten, but about one magnetic run in fifty ended in another state."}, "notes": ["The moments are spins alone, and a site's is that within a sphere whose radius is about 0.4 of its atom's shortest bond.", "A label such as Cu1 counts that element's sites, in the structure's order."], "caution": "Some of these results are doubtful; see the notes after them.", "values": {"magnetic_order": "ferrimagnetic", "kind_of_order_is_decided_in_this_method": true, "net_moment_μB_per_formula_unit": 3.0, "magnetisation_T": 0.14, "site_moments_μB": {"Cu1": -1.08, "Cu3": 0.7, "Cu2": -0.92, "Fe": 3.98, "F5": 0.11, "F4": -0.04, "F3": -0.12}, "list_of_orders": [{"order": "the ground state's order (spins opposed in all of the Cu1–Cu3 pairs at 3.31 Å, none of the Cu1–Cu2 pairs at 3.56 Å, all of the Cu2–Cu3 pairs at 3.59 Å, all of the Cu2–Fe pairs at 3.60 Å and all of the Cu1–Fe pairs at 3.67 Å)", "energy_meV_per_magnetic_atom": -61}, {"order": "spins opposed in half of the Cu1–Cu3 pairs at 3.31 Å, none of the Cu1–Cu2 pairs at 3.56 Å, half of the Cu2–Cu3 pairs at 3.59 Å, all of the Cu2–Fe pairs at 3.60 Å and all of the Cu1–Fe pairs at 3.67 Å", "energy_meV_per_magnetic_atom": -53}, {"order": "Cu opposed to Fe (spins opposed in none of the Cu1–Cu3 pairs at 3.31 Å, none of the Cu1–Cu2 pairs at 3.56 Å, none of the Cu2–Cu3 pairs at 3.59 Å, all of the Cu2–Fe pairs at 3.60 Å and all of the Cu1–Fe pairs at 3.67 Å)", "energy_meV_per_magnetic_atom": -45}, {"order": "parallel spins", "energy_meV_per_magnetic_atom": 0}]}, "structure": {"cell": {"a": 6.615, "b": 7.118, "c": 7.207, "alpha": 61.57, "beta": 87.74, "gamma": 62.91}, "sites": [["K", "2i", 0.4074, 0.646, 0.6996], ["Cu", "1a", 0, 0, 0], ["Cu", "1c", 0, 0.5, 0], ["Cu", "1d", 0.5, 0, 0], ["Fe", "1g", 0, 0.5, 0.5], ["F", "2i", 0.0421, 0.3722, 0.3016], ["F", "2i", 0.0856, 0.1651, 0.7373], ["F", "2i", 0.1248, 0.713, 0.9724], ["F", "2i", 0.302, 0.8795, 0.146], ["F", "2i", 0.3123, 0.4116, 0.5458], ["F", "2i", 0.3488, 0.2673, 0.0402]], "relaxed_in": "r²SCAN+U (U = 2.5 eV on Fe)", "starting_structure": "a guess, made by putting other elements into a known structure and scaling its cell"}, "ground_state": {"method": "r²SCAN+U", "program": "dft", "energy_above_hull_meV_per_atom": 18}, "notes_on_the_results": {"notes": ["By their coarse meshes of k-points, the list's energies can be several meV off.", "The crystal's relaxation began in space group R-3m with 18 atoms in the primitive cell, and didn't keep that symmetry.", "Spins are opposed in all of the Cu1–Cu3 pairs at 3.31 Å and in none of the Cu1–Cu2 pairs at 3.56 Å. The pairs that F bridges at over 140° are Cu–F–Fe at 3.67 Å (141°), all opposed.", "This is the lowest state found from 36 collinear starts. The list's distances and energies, per Cu or Fe atom, are from rougher runs with fewer k-points, on one structure close to the final one. With the two compared states relaxed and with the full k-points, this state lies 51 meV per Cu or Fe atom below parallel spins. The list leaves out further states, from −42 up.", "Parallel spins gain 49 meV per Cu or Fe atom by a distortion that changes the crystal's symmetry, to which an opposed order led, and the comparison allows for that.", "The electrons with a U may settle in several states, and this is the lowest that a search found in this cell.", "The crystal has moments on Cu, which has no U, and in our tests on such compounds so narrow a gap in r²SCAN+U was typically a seventh of HSE06's."]}}